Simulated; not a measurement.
{"formula": "BaCu2(AsO4)2", "space_group": "P-1", "property": "refractive index and optical absorption", "method": {"name": "r²SCAN by independent particles, moved to HSE06's gap, without excitons, local fields, phonons or spin–orbit coupling", "program": "dft", "known_error": "We have no test on magnets, and in our tests on 54 other crystals with direct gaps over 1.2 eV, it missed the refractive index measured below the gap by 3% on average."}, "notes": ["The onsets share the error of HSE06's gap. In our tests on nine magnetic oxides of copper, HSE06's gap was always wider than the measured one, by 1.4 eV on average.", "The remaining notes are on the crystal's structure and ground state.", "r²SCAN can choose the wrong magnetic order, or give one to a crystal that really has none."], "caution": "Some of these results are doubtful; see the notes after them.", "structure": {"cell": {"a": 5.591, "b": 6.243, "c": 6.158, "alpha": 71.81, "beta": 88.14, "gamma": 70.81}, "sites": [["Ba", "1a", 0, 0, 0], ["Cu", "2i", 0.2259, 0.3322, 0.3179], ["As", "2i", 0.3252, 0.4206, 0.7797], ["O", "2i", 0.114, 0.7003, 0.7262], ["O", "2i", 0.2213, 0.2694, 0.638], ["O", "2i", 0.3301, 0.2432, 0.0549], ["O", "2i", 0.3737, 0.5867, 0.2657]], "relaxed_in": "r²SCAN", "starting_structure": "a calculated one from the Open Quantum Materials Database"}, "values": {"refractive_index_at_long_wavelengths": 1.76, "electronic_permittivity": 3.11, "refractive_index_at_589_nm": 1.8, "refractive_index_at_589_nm_by_polarisation": {"at 44° from b": 1.71, "at 22° from a": 1.82, "at 11° from c": 1.87}, "birefringence_at_long_wavelengths": 0.124, "birefringence_at_589_nm": 0.155, "abbe_number": 28, "onset_of_direct_absorption_at_1_per_μm_eV": 4.08, "onset_above_band_gap_eV": 0.0, "onset_of_direct_absorption_at_10_per_μm_eV": 4.13, "direct_absorption_at_589_nm_per_μm": 0, "efficiency_of_an_ideal_solar_cell_0.5_μm_thick_by_direct_absorption_percent": 0.0}, "ground_state": {"method": "r²SCAN", "program": "dft", "energy_above_hull_meV_per_atom": 33, "magnetic_order": "antiferromagnetic"}, "notes_on_the_results": {"notes": ["Every transition is moved up by 2.31 eV, which makes the least direct gap 4.08 eV, as in HSE06. That is also its band gap.", "The transition across r²SCAN's least direct gap is weak: its Kane energy 2|p|²/m is 0.01 eV, as a mean over polarisations. No transition at that point up to 3.0 eV higher has a mean Kane energy of 1 eV. But absorption is strong just above that gap, so the transition across the least direct gap doesn't describe the edge.", "The polarisations' onsets lie close together: their spread, from where one reaches 1 per μm to where all do, is 0.01 eV.", "Up to 11 eV, the mean ε₂, smoothed by 0.1 eV, has peaks of 1.9 at 4.2 eV, 0.71 at 4.9 eV, 1.2 at 6.2 eV and 1.6 at 7.4 eV.", "The shift exceeds the gap that it corrects, so the strength of the absorption near the edge is uncertain. Where that absorption is strong, the index is uncertain too, even at long wavelengths. In a magnet one shift for all transitions is crude, and those within an ion's own shell, which colour many such crystals, are missing. Local fields, which are strong in a molecule or a molecular ion, would lower the index most along its bonds, and can halve the birefringence.", "The remaining notes are on the crystal's structure and ground state.", "The crystal's relaxation moved far from the starting structure.", "Another structure of this formula, a measured one (COD 2002702) in space group P2_1/c, lies 22 meV per atom below the crystal.", "Without a U, the gap in r²SCAN of a compound with moments on an open d shell can be several times too narrow."]}, "run_times": {"this_property": ["HSE06 single point with band energies (26 atoms, 24 k-points, bands at 7 k-points, spin-polarised): 94 s on 16 vCPUs (AMD EPYC).", "r²SCAN single point with independent-particle optics (26 atoms, 120 k-points, 60-point k-mesh for the optics, 217 bands, k·p interpolation between the k-points, spin-polarised): 95 s on 16 vCPUs (AMD EPYC).", "r²SCAN single point with independent-particle optics (26 atoms, 120 k-points, 1 k-point for the optics, 48 empty bands, spin-polarised): 70 s on 16 vCPUs (AMD EPYC).", "Together these used 69 vCPU-minutes."]}}